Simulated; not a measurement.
{"series": "Responses to fields and strains: Hf0.5Zr0.5O2 with n Sr on cation sites and n anion vacancies, in a cell of 32 formula units, as a (111) film at 0% strain", "what_changes": "the number n", "about": "These values are gathered from the members' own records, and the series may have further members that aren't given here. A pair of members is compared in the methods that have both. The methods disagree on it if two put it in opposite orders, each by more than any stated margin, and it's otherwise too close to tell if one is within that margin. Signs are counted likewise. A percentage is null where the mean size is within the margin. Agreement between methods doesn't show that they're right.", "quantities": [{"quantity": "the polar phase's static permittivity normal to the film", "methods_and_checks": ["DFT, for one domain at 0 K, from structures that the learned potential PET-MAD proposed. Each functional has its own relaxations. Against measurements, the static permittivity of stress-free cells in r²SCAN+rVV10 had errors of −31 to +145% (8 values) in HfO2 and its alloys and −11 to +27% (6 values) in ZrO2 and its alloys."], "agreement": {"margin": 0.2, "all methods": {"on_each_pair's_order": {"agree": 3, "disagree": 0}}, "r²SCAN against r²SCAN+rVV10": {"on_each_pair's_order": {"agree": 3, "disagree": 0}, "mean_difference": 0.867, "mean_absolute_difference_as_percent_of_the_mean_size": 3.7}, "PBEsol against r²SCAN+rVV10": {"on_each_pair's_order": {"agree": 3, "disagree": 0}, "mean_difference": 1.4, "mean_absolute_difference_as_percent_of_the_mean_size": 6.0}, "LDA against r²SCAN+rVV10": {"on_each_pair's_order": {"agree": 3, "disagree": 0}, "mean_difference": -0.133, "mean_absolute_difference_as_percent_of_the_mean_size": 0.6}}}, {"quantity": "the polar phase's e33, in C/m²", "methods_and_checks": ["DFT, for one domain at 0 K, from structures that the learned potential PET-MAD proposed. Each functional has its own relaxations. Signs are for an axis along the polarisation, as counted from the fluorite structure. This quantity wasn't checked against measurements in HfO2 or ZrO2."]}, {"quantity": "the polar phase's d33 with its plane clamped, in pm/V", "methods_and_checks": ["DFT, for one domain at 0 K, from structures that the learned potential PET-MAD proposed. Each functional has its own relaxations. Signs are for an axis along the polarisation, as counted from the fluorite structure. This quantity wasn't checked against measurements in HfO2 or ZrO2."]}, {"quantity": "the tetragonal phase's static permittivity normal to the film, with its fourfold axis at about 55° to the film's normal", "methods_and_checks": ["DFT, for one domain at 0 K, from structures that the learned potential PET-MAD proposed. Each functional has its own relaxations. Against measurements, the static permittivity of stress-free cells in r²SCAN+rVV10 had errors of −31 to +145% (8 values) in HfO2 and its alloys and −11 to +27% (6 values) in ZrO2 and its alloys."], "agreement": {"margin": 0.5, "all methods": {"on_each_pair's_order": {"agree": 2, "disagree": 0, "too_close_to_tell": 1}}, "r²SCAN against r²SCAN+rVV10": {"on_each_pair's_order": {"agree": 2, "disagree": 0, "too_close_to_tell": 1}, "mean_difference": 0.9, "mean_absolute_difference_as_percent_of_the_mean_size": 29.2}, "PBEsol against r²SCAN+rVV10": {"on_each_pair's_order": {"agree": 3, "disagree": 0}, "mean_difference": 0.1, "mean_absolute_difference_as_percent_of_the_mean_size": 7.7}, "LDA against r²SCAN+rVV10": {"on_each_pair's_order": {"agree": 3, "disagree": 0}, "mean_difference": -11.1, "mean_absolute_difference_as_percent_of_the_mean_size": 22.6}}}, {"quantity": "the monoclinic phase's static permittivity normal to the film, with its long axis (when stress-free) at about 55° to the film's normal, its twofold axis at about 55° to the film's normal and the normal within its acute angle"}]}